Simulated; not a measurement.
{"fragment": "SiH2I", "formula": "SiH2I", "face": "MnP-type RhSi(011)", "about": "Part of a network of reactions for the thermal atomic layer deposition of RhSi on itself. The slab was cut from the crystal at rev-vdW-DF2's lattice (a = 5.570, b = 3.107, c = 6.393 Å), and is 7.0 Å thick, with its lowest 50% of atoms held and Si outermost. In rev-vdW-DF2 it had the lowest surface energy of 38 endings of 9 low-index faces that aren't polar, each in its smallest cell, at chemical potentials midway between those of the film's equilibria with its two neighbouring solids. In rev-vdW-DF2's tests of this slab with Cl, CO and an adatom, a finer k-mesh than the energies' moved an energy of adsorption by up to 0.02 eV (1.2%), and more held layers by 0.05 eV (3.8%), where the percentages are of those energies' mean size. The film is taken to be this form of the crystal, though it may grow in another, or be amorphous.", "method": "Plane-wave PAW DFT. rev-vdW-DF2 made the structures and vibrations, from starts that learned potentials proposed, and r²SCAN+rVV10, optB88-vdW and RPBE are single points on those structures. optB88-vdW is close kin to rev-vdW-DF2, so their agreement shows little, and RPBE has no dispersion, so it binds large fragments too weakly. A star marks what is adsorbed. Each fragment is alone in its cell on a clean face, where a film that grows is crowded and rough. Energies are electronic, with no zero-point energy unless they say so. The slab is Rh48Si48, with its lowest 48 atoms held, in a cell of 1.58 nm² by 22.5 Å, with a dipole correction. Its k-mesh is 2×2 shifted for structures and 2×2 shifted for energies, which are extrapolated from a Gaussian smearing of 0.2 eV. Each energy had a search for lower electronic states. rev-vdW-DF2's also tested for a magnet, and the other methods have spin only where it found one. Free molecules and solids were relaxed in rev-vdW-DF2 too, in cells and meshes of their own, and each method has one cutoff for them and the slab. Atoms count as bonded within 1.22 times the sum of their covalent radii plus 0.1 Å, and hollows of different stacking aren't told apart. Wavenumbers are with the slab held still, so by the reduced mass the stretch of a bond to one of its atoms is too low, by up to about half where that atom is much the lighter.", "search": "The learned potential PET-MAD relaxed 40 starts, which were made by docking it at random sites. It then tried 16 changes to the lowest. Another learned potential relaxed 96 more starts. DFT relaxed 5 of the proposed structures.", "known_errors": ["Against 9 binding energies of H, O and small molecules on Ru, Rh and Ir, derived from measurements, the mean absolute error was 0.33 eV (29% of the mean size) in rev-vdW-DF2, 0.49 (43%) in r²SCAN+rVV10, 0.33 (29%) in optB88-vdW and 0.29 (25%) in RPBE. In rev-vdW-DF2, all of them were too strong. RPBE's error is mostly that of NH₃ and two alkanes, which it binds too weakly or not at all. In rev-vdW-DF2, 7 differences between them of over 0.2 eV (0.61 on average) were 25% off, and 100% had the right sign. So rev-vdW-DF2 missed our pass mark (0.2 eV and 25%, with differences under 50% off and 85% right in sign). Trends between faces are barely tested. No measured case had a halogen, a precursor or a large ligand, or was on Mo or a compound.", "A random 75 early fragments were searched again, about three times as hard and from another seed. In rev-vdW-DF2 that found a state over 0.1 eV lower (3% of a mean formation energy) in 6 of them, by at most 0.8 eV. The larger ones among them had had about 50 to 65 starts on PET-MAD, where later ones have 112."], "first_starts_that_became_something_else_on_PET-MAD": {"SiH2* + I*": 3, "SiHI* + H*": 2, "SiH* + H* + I*": 1}, "formation_energy_eV": {"reaction": "SiH4(g) + HI(g) → SiH2I* + 1.5 H2(g)", "rev-vdW-DF2": -2.32, "r²SCAN+rVV10": -2.48, "optB88-vdW": -2.23, "RPBE": -1.46, "range": "1.02 eV, 48% of their mean size (0.25 eV without RPBE)", "signs": "agree"}, "in_rev-vdW-DF2": {"bonded": "Si to 2 Rh; H to 1 Rh; I to 1 Si", "bonds_to_the_slab_Å": {"Si1–Rh(s)": [2.31, 2.44], "H2–Rh(s)": [1.88], "I4–Si(s)": [2.77]}, "own_bonds_Å": {"Si1–H2": 1.61, "Si1–H3": 1.49, "Si1–I4": 2.64}, "bader_charge_e": 0.22, "bader_charges_e": {"Si1": 1.75, "H2": -0.52, "H3": -0.63, "I4": -0.39}, "work_function_eV": {"clean": 4.84, "with_it": 4.65}, "d_band_centre_of_the_bonded_atoms_when_clean_eV": -2.06, "largest_move_of_a_slab_atom_Å": 0.23, "wavenumbers_cm-1": "31 53 90 207 245 323 460 646 691 969 1566 2140", "poses_and_their_eV_above_it_on_the_structures_mesh": [["Si to 2 Rh; H to 1 Rh; I to 1 Si", 0.0], ["Si to 2 Rh; H to 1 Rh; I to 1 Rh", 0.2], ["Si to 1 Rh and 1 Si; H to 1 Si", 0.47]], "structure_Å": "Si1 0.00 0.00 1.38; H2 -1.60 0.07 1.50; H3 0.53 0.96 2.39; I4 0.16 -2.25 2.76; Rh(s) 0.94 -0.44 -0.69; Rh(s) -1.66 0.58 -0.31; Si(s) 0.70 -2.77 0.10"}, "run_times": ["a search for a fragment's poses with the learned potential PET-MAD (100 atoms): 151 s on 16 vCPUs (Intel Xeon).", "relaxations with a learned potential, and not DFT (100 atoms): 14 s on one shared H100.", "rev-vdW-DF2 relaxation of a slab, 6 runs (96 to 100 atoms): 34 to 270 s each on 16 vCPUs (AMD EPYC, Intel Xeon).", "rev-vdW-DF2 single point on a slab, with a search for lower electronic states, 3 runs (96 to 100 atoms): 20 to 242 s each on 16 vCPUs (AMD EPYC).", "r²SCAN+rVV10 single point on a slab, with a search for lower electronic states, 2 runs (96 to 100 atoms): 98 to 225 s each on 16 vCPUs (AMD EPYC, Intel Xeon).", "optB88-vdW single point on a slab, with a search for lower electronic states, 2 runs (96 to 100 atoms): 34 to 56 s each on 16 vCPUs (AMD EPYC, Intel Xeon).", "RPBE single point on a slab, with a search for lower electronic states, 2 runs (96 to 100 atoms): 19 to 28 s each on 16 vCPUs (AMD EPYC).", "rev-vdW-DF2 force constants of an adsorbate by finite differences in the DFT code (100 atoms): 500 s on 16 vCPUs (AMD EPYC)."]}